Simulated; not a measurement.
{"formula": "Zn8TeSe7", "space_group": "F-43m", "property": "doping limits", "method": {"name": "r²SCAN supercells of the charged native defects, at one k-point, corrected for their size, and set against HSE06's band edges, with the energies of some that come near setting a limit from a larger supercell of 128 atoms", "program": "VASP 6.6.1, with our DFT code for the band edges and the permittivity, and pydefect 0.10.1 for the correction", "known_error": "Where two crystals' limits differed by 0.75 eV or more, the one with the lower value had reached the higher measured carrier density in 26 of 26 p-type pairs, mostly against three oxides, and 36 of 47 n-type ones, and in wide gaps the limits can be too hopeful by 0.7 eV or more."}, "notes": ["The limits are from vacancies of Zn, Te and Se; interstitial Zn, Te and Se; the antisites Se on Zn, Te on Zn, Zn on Se and Zn on Te. Net charges are in brackets, with any spin. With its electrons paired, each is taken at its usual charges, or, if it has none, at growing charges of both signs, up to one that is too great for it, and beyond 4 only as far as its ions' full charges lead. Unpaired electrons are tried where one of those states has a level for them. A listed state needn't be the defect's stable one anywhere in the gap, and at a high charge may include carriers that the host traps beside it. The supercell has 64 atoms, and its images lie 11.4 Å apart. There, at one mean-value k-point, away from Γ, VASP relaxed 84 defect structures with PBEsol, and then, with r²SCAN, each defect's best at each charge that it held. A relaxation stops, often at its first step in the second functional, once it is predicted to gain under 4 meV more in the first or 8 meV in the second, and that gain is counted. One that runs out of steps may have up to 50 meV left. The size correction (after Kumagai and Oba) uses a static permittivity of 9.7.", "A limit is the Fermi level at which the first of these native defects costs nothing, and says nothing of whether a dopant dissolves or is shallow.", "The remaining notes are on the crystal's structure and ground state.", "The gap in r²SCAN is typically 20 to 30% too narrow, by our tests.", "With spin–orbit coupling a gap in r²SCAN is usually too narrow, so it needn't be nearer the real one than the gap without."], "caution": "Some of these results are doubtful; see the notes after them.", "structure": {"cell": {"a": 11.449}, "sites": [["Zn", "16e", 0.1299, 0.1299, 0.1299], ["Zn", "16e", 0.6247, 0.6247, 0.6247], ["Te", "4a", 0, 0, 0], ["Se", "4b", 0.5, 0.5, 0.5], ["Se", "24g", 0.5005, 0.25, 0.25]], "relaxed_in": "r²SCAN", "starting_structure": "an ordered model of a disordered alloy, made by putting other elements into a structure from the Materials Project or the Crystallography Open Database and relaxing it with the learned potential PET-OMat"}, "values": {"host_band_gap_eV": 2.12, "p_type_limit_above_valence_band_eV": -0.32, "n_type_limit_below_conduction_band_eV": -0.2, "growth_for_these_limits": "the best for each doping"}, "ground_state": {"method": "r²SCAN", "program": "our DFT code", "energy_above_hull_meV_per_atom": 13, "magnetic_order": "none"}, "notes_on_the_results": {"notes": ["Aligned by the mean electrostatic potential, HSE06's valence-band top lies 0.31 eV below r²SCAN's, and its conduction-band bottom 0.22 eV above r²SCAN's, whose gap is 1.60 eV with the supercell's settings. These values leave out spin–orbit coupling, which narrows the ground state's gap by 0.16 eV. The chemical potentials are bounded by the crystal's competing phases, calculated in our DFT code with r²SCAN at 0 K. Any lower form of its own formula is ignored. These energies put the crystal 13 meV per atom above its competing phases of other formulas, which is within the functional's error, so it is taken as level with them, which narrows the chemical potentials' range or fixes them.", "With r²SCAN, VASP also relaxed the defects that come within 0.2 eV of setting a limit in a larger supercell, of 128 atoms whose images lie 16.2 Å apart, and corrected them likewise. That changed their energies by −0.02 eV for interstitial Zn (2+), +0.03 eV for the Te vacancy (2+), −0.02 eV for the Se vacancy (2+) and +0.02 eV for the Zn vacancy (2−). The results include those changes, while the structures and the other defects' energies are the first cell's. The first cell alone gave a p-type limit of −0.33 eV and an n-type limit of −0.19 eV. In our tests, doubling the cell once more moved such defects' pinning levels by 0.03 eV on average, either way, and by 0.16 at most.", "p-type limit: −0.32 eV, counted from the valence-band top into the gap, and so inside the band. Only with the Fermi level there would interstitial Zn (2+) cost nothing. This is with chemical potentials, counted from the elements at 0 K, of −1.14 eV for Zn, 0.00 eV for Te and −0.57 eV for Se, in equilibrium with elemental Te, solid ZnSe from the Materials Project and solid ZnTe from the Materials Project.", "In that growth, with the Fermi level at the valence-band top, the formation energies, in the order in which the donors would pin it, are 0.64 eV for interstitial Zn (2+), 0.82 eV for the Te vacancy (2+), 0.89 eV for the Se vacancy (2+), 1.11 eV for Te on Zn (2+), 2.98 eV for Zn on Se (4+), 1.87 eV for Se on Zn (2+), 3.03 eV for Zn on Se (3+, spin 1/2), 2.45 eV for Zn on Te (2+), 2.67 eV for Zn on Se (2+), 1.62 eV for Te on Zn (+, spin 1/2), 2.13 eV for Se on Zn (+, spin 1/2), 3.53 eV for Zn on Te (+, spin 1/2) and 3.70 eV for Zn on Se (+, spin 1/2). Where a defect costs more at a greater charge, by these energies it never takes that charge with the Fermi level in the gap. Interstitial Zn (2+) has 3 Se at 2.48 Å, 1 Te at 2.62 Å and 5 Zn at 2.99 to 3.02 Å.", "n-type limit: −0.20 eV, counted from the conduction-band bottom into the gap, and so inside the band. Only with the Fermi level there would the Zn vacancy (2−) cost nothing. By HSE06's edges that is too near the edge to tell whether n-type doping is hindered. This is with chemical potentials, counted from the elements at 0 K, of 0.00 eV for Zn, −1.14 eV for Te and −1.70 eV for Se, in equilibrium with elemental Zn, solid ZnSe from the Materials Project and solid ZnTe from the Materials Project.", "In that growth, with the Fermi level at the conduction-band bottom, the formation energies, in the order in which the acceptors would pin it, are 0.39 eV for the Zn vacancy (2−), 1.81 eV for the Se vacancy (2−), 1.88 eV for the Te vacancy (2−), 4.77 eV for Zn on Se (4−), 5.22 eV for Zn on Te (4−), 3.98 eV for Zn on Se (3−, spin 1/2), 2.68 eV for Zn on Se (2−), 2.78 eV for Zn on Te (2−), 4.28 eV for Zn on Te (3−, spin 1/2), 2.03 eV for the Te vacancy (−, spin 1/2), 4.17 eV for interstitial Se (2−), 2.20 eV for the Se vacancy (−, spin 1/2), 2.45 eV for Zn on Se (−, spin 1/2), 5.05 eV for interstitial Te (2−), 2.75 eV for Zn on Te (−, spin 1/2), 4.70 eV for interstitial Se (−, spin 1/2) and 5.10 eV for interstitial Te (−, spin 1/2). Where a defect costs more at a greater charge, by these energies it never takes that charge with the Fermi level in the gap. Around the Zn vacancy (2−), its 4 nearest Se (at first 2.48 Å away) move about 0.1 Å inwards.", "Se on Zn (4+), Se on Zn (3+), Te on Zn (4+), Te on Zn (3+), Zn on Te (4+) and Zn on Te (3+) are left out, since each doesn't hold that charge here, and takes electrons from the valence band or from distant atoms. Whether a defect holds a charge was tested only in PBEsol or r²SCAN, so a state that is left out might be held with the Fermi level between r²SCAN's band edge and HSE06's. The p-type limit lies beyond r²SCAN's own band edge, so such a state could pin the Fermi level sooner. A hole or an electron in a wide orbital that is made of a band's own states is taken to move with that band's edge from r²SCAN to HSE06. The formation energies above include that change, which is 0.22 eV for Zn on Se (3−, spin 1/2) and 0.22 eV for Zn on Te (3−, spin 1/2)."]}, "run_times": {"this_property": ["Our DFT code, r²SCAN single point (16 atoms, 3×3×3 k-mesh): 9 s on 4 vCPUs (Intel Xeon 6975P-C).", "Our DFT code, HSE06 single point with band energies (16 atoms, 3×3×3 k-mesh, bands at 1 k-point): 46 s on 16 vCPUs (AMD EPYC).", "Our DFT code, r²SCAN single point with band energies (16 atoms, 4×4×4 k-mesh, bands at 4 k-points): 11 s on 4 vCPUs (AMD EPYC).", "Our DFT code, r²SCAN DFPT Γ-point phonons, permittivity and Born charges with their ground state (16 atoms, 4×4×4 k-mesh, 4×4×4 k-mesh for the density and further k-points of its own for the field's response): 81 s on 16 vCPUs (AMD EPYC).", "pydefect, finite-size charge corrections, 118 runs: 1 to 4 s each on 4 vCPUs, summing to 4.4 min.", "Its runs, timed or not, include those on the perfect crystal, and any on an element, but not those behind its hull of competing phases."]}}